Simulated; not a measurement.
{"formula": "Sc3Zr3MnTe2", "space_group": "P-62m", "property": "electric field gradients and quadrupole couplings", "method": {"name": "r²SCAN", "program": "dft", "known_error": "In our tests on 74 crystals, none a known magnet or with a U, 83 quadrupole couplings lay typically 10% from the measured ones, but small ones can be far off, and in four salts with nearly degenerate d orbitals Fe's Mössbauer splittings were mostly 1.6 to 3 times too large."}, "notes": ["The gradients are for atoms at rest. Vzz is the tensor's principal value of largest size. A coupling is the size of eQVzz/h, for the isotope's tabulated quadrupole moment Q (Stone, IAEA, INDC(NDS)-0833, 2021).", "Spin–orbit coupling is left out, which can move the gradients at and beside Te. In our tests it moved some heavy elements' by next to nothing, and Bi's in Bi₂Se₃ by over half.", "The gradients are those of the magnetic state, whose order, uneven filling of the orbitals or slight distortion can give a site a gradient or an asymmetry that the structure's symmetry forbids. Where it makes a site's atoms differ, the largest is given. An NQR line leaves out the hyperfine field of that order, which would split it.", "The remaining notes are on the crystal's structure and ground state.", "r²SCAN can give a metal moments that are too large, or that the real one lacks, and can choose the wrong order."], "caution": "Some of these results are doubtful; see the notes after them.", "values": {"sites": {"Sc": {"Vzz_1e21_V_per_m2": -4.16, "asymmetry": 0.29, "Vzz_axis": "at right angles to c (towards a neighbouring Mn)", "isotope": "45Sc", "quadrupole_coupling_size_MHz": 22.1, "highest_NQR_line_MHz": 4.7}, "Zr": {"Vzz_1e21_V_per_m2": -3.1, "asymmetry": 0.6, "isotope": "91Zr", "quadrupole_coupling_size_MHz": 13.2, "highest_NQR_line_MHz": 3.73}, "Mn": {"Vzz_1e21_V_per_m2": -1.23, "asymmetry": 0.0, "isotope": "55Mn", "quadrupole_coupling_size_MHz": 9.85, "highest_NQR_line_MHz": 2.96}, "Te": {"Vzz_1e21_V_per_m2": -6.28, "asymmetry": 0.0}}}, "structure": {"cell": {"a": 7.732, "c": 3.878}, "sites": [["Sc", "3f", 0.3966, 0, 0], ["Zr", "3g", 0.7645, 0, 0.5], ["Mn", "1a", 0, 0, 0], ["Te", "2d", "1/3", "2/3", 0.5]], "relaxed_in": "r²SCAN", "starting_structure": "a calculated one from the Open Quantum Materials Database"}, "ground_state": {"method": "r²SCAN", "program": "dft", "energy_above_hull_meV_per_atom": 19, "magnetic_order": "ferromagnetic"}, "notes_on_the_results": {"notes": ["At Zr, Mn and Te, a coarser mesh of k-points may change the gradient by up to a quarter, or by 0.04 × 10²¹ V/m² where it is small."]}, "run_times": {"this_property": ["r²SCAN single point with electric field gradients, 2 runs (9 atoms, spin-polarised): 70 s (1,296 k-points) and 1.7 min (2,541 k-points) on 16 vCPUs (AMD EPYC)."]}}